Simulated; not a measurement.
{"film": "Rh", "face": "Rh(211)", "precursor": "Rh(CH2CHCH2)(CO)2", "co_reactants": ["CH3OH"], "about": "A calculated cycle of thermal atomic layer deposition (ALD), in growth on one face of the film itself, so it says nothing of nucleation on another material. Its values are calculated, and use a measurement only where they say so. The precursor and the process may never have been tried, and volatility wasn't calculated. * marks an adsorbed species, (g) a gas and (s) a solid. Formulas show which atoms are joined, and no multiple bonds.", "caveat": "In rev-vdW-DF2's tests of this slab with Cl, CO and an adatom, a finer k-mesh than the energies' moved an energy of adsorption by up to 0.02 eV (1.3%), a wider cell (where the site was the same) by 0.006 eV (0.4%), and more held layers by 0.03 eV (1.7%), where the percentages are of those energies' mean size. The clean slab has no moment in rev-vdW-DF2, but r²SCAN+rVV10 has a magnetic state that is 2 meV an atom lower, which isn't used.", "series": ["Thermal ALD on Rh(211) with CH3OH, in which the metal's precursor changes", "Thermal ALD on Rh(211) from Rh(CH2CHCH2)(CO)2, in which the co-reactant changes", "Thermal ALD from Rh(CH2CHCH2)(CO)2 and CH3OH, in which the film or its face changes"], "conditions": "Rh(CH2CHCH2)(CO)2 at 10 Pa for 2 s, then CH3OH at 100 Pa for 10 s, each followed by 5 s in vacuum.", "method": {"slab": "The slab was cut from the crystal at rev-vdW-DF2's lattice (a = 3.811 Å), and is 8.4 Å thick, with its lowest 50% of atoms held. It has (111) terraces three atoms wide, between (100) steps.", "dft": "Plane-wave PAW DFT in our DFT code. Each adsorbed fragment and each step was calculated alone on a slab about 11 to 14 Å wide. Learned potentials proposed poses and paths, and rev-vdW-DF2 gave the structures and the adsorbates' harmonic vibrations. r²SCAN+rVV10, optB88-vdW and RPBE are single points on those. optB88-vdW is close kin to rev-vdW-DF2, so their agreement shows little. RPBE has no dispersion, and can leave a molecule unbound on those structures, which acts as a false barrier to its landing, so its kinetics means little for bulky precursors.", "network": "The steps were listed by rule: the loss of each ligand, the scissions of small fragments, chosen transfers of H and of ligands, and the ways to volatile products. A step outside that list may be faster. A metal complex or silane that any of our cycles doses is taken only in the pose in which it lands, even where a step makes it on the face. Some have a form that is lower by 0.2 to about 2 eV, so such a step can be far too slow. A larger ligand breaks down only by the one or two routes that a rough search with the learned potential PET-MAD found easiest, and takes H in one order. That choice matters: for one Ru precursor, adding other cycles' carbon fragments cut the growth 7 to 600 times, and the precursor's own deposition thousands of times.", "rates": "Harmonic transition-state theory, on the adsorbates' own modes less a saddle's lowest, with those under 50 cm⁻¹ raised to that, and ideal gases with their full entropy. There's no tunnelling, and equivalent paths count once. Diffusion and a molecule's landing in its adsorbed state are assumed to have no barrier. An atom joins or leaves a solid, with no barrier, as a bare adatom. On a flat face a lone one usually lies well above the solid, so the last ligand may leave more easily at a real step or island. A metal atom can also do so with one of the face's O, as at a kink, and in a further run with one halogen. Either can give etching, which may or may not be real. Where DFT's layers of a compound film's own elements, or of Al or Zn, gather into islands, atoms also pass straight between those and the solids, which can speed etching as well as growth, though a step's values are a lone adatom's. Other atoms first have to leave theirs.", "simulation": "Our own mean-field rate equations, with 15 sites a nm² and nothing fitted to measurements, ran from the clean face for up to 100 cycles. Residues can go on building up for thousands, so even a growth that isn't marked as still changing may later fall, or stop. By-products never return, one with a metal, Si or B but no C or H leaves no faster than its vapour pressure in that functional allows (where it isn't also a reactant, and the calculated solids and 100 Pa of O2 can make it up; RPBE's is often many powers of ten above the others', and can give false etching), and the face keeps its structure. In a cycle, residues stay on top and block the face, and a solid that their chemical potentials favour is only noted. The precursor was also run by itself, on the steps that all its cycles on this face share, and once more with its metal's carbides, nitrides, oxides and phosphides free to grow and one atomic layer of the film within reach. Any carbon of its own can also become graphite, with no barrier, in a third such run, and in no other. In those three its own O, and its N except on a nitride, are crowded as its other fragments are. No other solid has a surface of its own, so the model can miss the growth of an oxide that ends a real window. The cycles ended sooner only where they repeated exactly, or were very slow to integrate. Any others are marked as still changing if their deposit varied by over 5% plus 0.005 atoms a nm² in the last 30, unless they swing. A swing's mean can depend on the time steps. Bare foreign adatoms that are under 1e-20 a site name no solid, unless the face also holds islands of them, or bare carbon chains.", "crowding": "A fragment's binding weakens as in DFT's layers of it, or of one with the same two or more atoms other than H, and steeply beyond the densest, which a small cell can make too sharp for a large ligand. Any other, and NH3, is raised by the layer's spreading pressure times its van der Waals footprint, and if it's volatile by at most its binding. Any attraction in DFT's layers is left out, unless single atoms gather into islands. A gas with a calculated vapour pressure counts as volatile above 1e-4 Pa, a sharp switch that can itself start or stop the growth. Only this cycle's own layers lend their curves, so another cycle on this face may crowd the same fragment differently. A molecule that may lie on top of the layer takes almost no room, so one that evaporates slowly can pile up past a layer. A metal complex's saddle is raised as its reactants are, and any other by the mean of its two sides. There are no hydrogen bonds between unlike species, so NH3 and H2O are hindered too much. In 5678 of our rev-vdW-DF2 calculations of a fragment or a saddle in a layer of another, made after this rule was chosen, the mean rise was 0.52 eV, and 0.80 eV by this rule, whose mean error was 0.50 eV (77% of the rises' mean size). 40% of those layers were of O, CO, Cl or F, and 75% on pure metals. A full layer can jam, since a step's products need their whole size in it, which can give a false lack of growth. Growth can be very sensitive to those sizes: making one residue 7% smaller cut one cycle's a hundredfold, and giving fragments that differ only in H their own sizes, in place of one, moved some onsets by over 200 K, in several functionals alike. The model also assumes that H crowds only H, that bare metal atoms crowd only each other, that a co-reactant's own O, N, halogen, Si, B, Al or Zn species crowd only each other (but for O beside a halide or oxide precursor), and that all the rest crowd each other. In DFT's layers those groups do crowd each other. The assumption stands in for a real layer's defects and for reactions on top of it, so the groups' amounts can add up to more than a real face holds. One further run has a single group. Where a layer was calculated in two cells, and its lone fragment binds more strongly in the wider one than in the narrower, that gain is left out, as is any smaller repulsion."}, "checks_against_measurements": ["This model missed our pass mark against published processes (70% of each outcome right, and temperatures within 50 K, better than guessing their median and 75% in order). So did an earlier version, whose cases guided its changes. It ran at its own doses, on flat faces, and is fitted to no case, but wasn't built blind to any. Growth counted, self-limited or not, at any temperature that the paper tried, unless one foreign solid stayed favoured. The figures are rev-vdW-DF2's. Its new cases are too few for a pass. Of 6 processes that grew the metal, it grew it in 3, but all of those are just old cases with one more dose. In 6 that grew an oxide or a nitride, it grew no metal, but nothing else either. For 7 precursors, its temperatures of decomposition were a mean 219 K from the published ones (42% of the absolute temperature; +162 K with its sign), or 120 K (23%; +40 K) if their carbon can become graphite, against 85 K for guessing their median. Many of the published ones are only upper bounds, and one is disputed. On the old cases, which are no test of the changes, it grew the metal in 19 of the 24 that did (RPBE in 4, and rev-vdW-DF2 in 2 if every adsorbate crowds every other), and wrongly in 3 of the 11 that didn't. It was off by 78 K (16%; +58 K) in 18 lowest reported temperatures of growth, against 47 K for guessing, and by 267 K (50%; +255 K) in 8 of decomposition, or 126 K (24%; +37 K) with graphite, against 86 K. Temperatures outside 50 to 650 °C count as those ends, and without graphite 9 of the 15 precursors didn't decompose below 650 °C. Most of the processes that grew the metal burn the ligands of Ru, Rh or Ir, and none confirms the model's growth from a chloride, or of a silicide or an aluminide.", "Against the tabulated enthalpies of 26 whole reactions of 12 precursors (halides, carbonyls and RuO₄), for each molecule of precursor, the mean absolute error was 1.57 eV (47% of the mean size) in rev-vdW-DF2, 1.59 (47%) in r²SCAN+rVV10, 1.94 (57%) in optB88-vdW and 1.76 (52%) in RPBE. Every one was too far uphill in every method, so the methods' spread doesn't show this error. VASP repeated three of them in all but RPBE, and was a further 0.05 to 0.36 eV uphill (2% to 13% of the error). In rev-vdW-DF2, 93 differences between them of over 0.3 eV (5.1 on average) were 15% off, and 95% had the right sign. So rev-vdW-DF2 missed our pass mark (0.5 eV and 15%). For 3 that burn two precursors' ligands, the mean absolute error was 5.53 eV (8.9% of the mean size) in rev-vdW-DF2, 4.46 (7.1%) in r²SCAN+rVV10, 5.67 (9.1%) in optB88-vdW and 4.88 (7.8%) in RPBE. So rev-vdW-DF2 missed our pass mark (the same).", "Against 15 barriers of small molecules on Ru, Rh, Ir and NiAl, derived from measurements (three are those of functionals that match molecular beams, one of them RPBE), the mean absolute error was 0.41 eV (46% of the mean size) in rev-vdW-DF2, 0.50 (55%) in r²SCAN+rVV10, 0.35 (39%) in optB88-vdW and 0.16 (18%) in RPBE. On average rev-vdW-DF2 put the 7 from the gas 0.56 eV (77%) too low, the 5 splittings on the surface 0.29 eV (31%) too low and the 3 recombinations 0.28 eV (22%) too high. In rev-vdW-DF2, 29 differences between them of over 0.2 eV (0.87 on average) were 58% off, and 86% had the right sign. So rev-vdW-DF2 missed our pass mark (0.2 eV and 25%, with differences under 50% off and 85% right in sign). RPBE met it. Trends between faces are barely tested. No measured case had a halogen, a precursor or a large ligand, or was on Mo or a silicide.", "Against 9 binding energies of H, O and small molecules on Ru, Rh and Ir, derived from measurements, the mean absolute error was 0.33 eV (29% of the mean size) in rev-vdW-DF2, 0.49 (43%) in r²SCAN+rVV10, 0.33 (29%) in optB88-vdW and 0.29 (25%) in RPBE. In rev-vdW-DF2, all of them were too strong. RPBE's error is mostly that of NH₃ and two alkanes, which it binds too weakly or not at all. In rev-vdW-DF2, 7 differences between them of over 0.2 eV (0.61 on average) were 25% off, and 100% had the right sign. So rev-vdW-DF2 missed our pass mark (0.2 eV and 25%, with differences under 50% off and 85% right in sign). Trends between faces are barely tested. No measured case had a halogen, a precursor or a large ligand, or was on Mo or a compound."], "this_network": {"fragments": 48, "steps": {"with a saddle": 73, "with no saddle on their lowest proposed path": 3}, "layers": 11}, "how_steps_are_given": "Each functional's list is the reaction energy and the barrier (electronic, in eV), and log10 of the rate constant per second at 200, 300 and 400 °C. All are for the bare face, and count from reactants that lie apart, so crowding changes them. A rate is the constant times each reactant's coverage, and a landing's is for one site at its dose's pressure. The bonds and the prefactor are rev-vdW-DF2's, and the prefactor goes with the electronic barrier at 300 °C. The lists of fastest steps rank only scissions, chosen transfers and desorption, and not additions or most other reverse steps, which may be faster.", "cycle": {"simulation": "rev-vdW-DF2's at 400 °C", "outcome": "no growth of Rh, with solid C favoured", "route": "A closed route for one unit of film, which doesn't run at any useful rate. It's pieced together from the commonest steps in any of that simulation's cycles, with a preference for taking up a co-reactant and for ordinary by-products.", "net": {"reaction": "Rh(CH2CHCH2)(CO)2(g) + 1/2 CH3OH(g) → Rh(s) + CH3CHCH2(g) + 1/2 HCHO(g) + 2 CO(g)", "electronic energy, and free energy at 200, 300 and 400 °C with each gas at 1 bar, in eV": {"rev-vdW-DF2": [1.24, -0.25, -0.53, -0.81], "r²SCAN+rVV10": [1.36, -0.14, -0.42, -0.69], "optB88-vdW": [1.18, -0.32, -0.6, -0.87], "RPBE": [1.3, -0.2, -0.48, -0.76]}, "agreement": "The functionals agree on the sign at 300 °C, where they differ by up to 0.18 eV, or 35% of its mean size.", "by_other_methods": {"about": "Enthalpy at 298 K, partly from measurement. The gases and the solid's free atoms are in each method, in Gaussians, with rev-vdW-DF2's vibrations. The atoms condense by their elements' measured enthalpies of sublimation (CRC Handbook, 2000), and a compound forms from its elements in rev-vdW-DF2. It has no spin–orbit coupling, whose lowering of a heavy atom would put deposition further downhill. No rate or simulation uses it. Against the tabulated enthalpies of 12 reductions of gaseous halides and oxides by H₂, the mean absolute error was 0.46 eV (20% of the mean size) in ωB97M-V, 0.55 (23%) in ωB97M(2) and 0.35 (15%) in CCSD(T). So ωB97M-V missed our pass mark (0.5 eV and 15%). On the 26 reactions by which the slabs' methods were checked, the mean absolute error was 0.72 eV (21% of the mean size) in ωB97M-V, 0.85 (25%) in ωB97M(2) and 0.32 (9.4%) in CCSD(T). On the 3 that burn ligands, the mean absolute error was 1.68 eV (2.7% of the mean size) in ωB97M-V, 1.68 (2.7%) in ωB97M(2) and 0.32 (2.1%) in CCSD(T) (on the 1 that gave a value). No scored case had Rh or Ir.", "enthalpy_at_25_°C_eV": {"CCSD(T)": 0.42, "ωB97M-V": 0.03, "ωB97M(2)": 0.67}}}, "doses": [{"dose": "Rh(CH2CHCH2)(CO)2", "sum": "Rh(CH2CHCH2)(CO)2(g) + CHC* → Rh(s) + CH3CHCH2(g) + 2 CO(g) + C2*", "steps": [{"step": "Rh(CH2CHCH2)(CO)2(g) → Rh(CH2CHCH2)(CO)2*", "rev-vdW-DF2": [-4.3, 0.0, 3.8, 3.7, 3.7], "r²SCAN+rVV10": [-4.9, 0.0, 3.8, 3.7, 3.7], "optB88-vdW": [-4.17, 0.0, 3.8, 3.7, 3.7], "RPBE": [-2.3, 0.0, 3.8, 3.7, 3.7]}, {"step": "Rh(CH2CHCH2)(CO)2* → Rh(CO)2* + CH2CHCH2*", "rev-vdW-DF2": [-0.41, 0.04, 12.7, 12.8, 12.9], "r²SCAN+rVV10": [-0.42, 0.09, 12.2, 12.4, 12.5], "optB88-vdW": [-0.42, 0.0, 13.0, 13.1, 13.1], "RPBE": [-0.59, 0.0, 13.0, 13.1, 13.1], "bonds_at_the_saddle": "Rh–C 3.31 Å", "log10_prefactor": 13.2}, {"step": "Rh(CO)2* → Rh(CO)* + CO*", "rev-vdW-DF2": [-0.12, 0.19, 10.4, 10.7, 11.0], "r²SCAN+rVV10": [-0.1, 0.2, 10.3, 10.7, 10.9], "optB88-vdW": [-0.12, 0.18, 10.5, 10.9, 11.1], "RPBE": [-0.19, 0.2, 10.3, 10.7, 11.0], "bonds_at_the_saddle": "Rh–C 2.98 Å", "log10_prefactor": 12.4}, {"step": "Rh(CO)* → Rh* + CO*", "rev-vdW-DF2": [-0.03, 0.23, 10.4, 10.9, 11.2], "r²SCAN+rVV10": [-0.03, 0.24, 10.4, 10.9, 11.2], "optB88-vdW": [-0.07, 0.19, 10.9, 11.3, 11.5], "RPBE": [-0.05, 0.16, 11.2, 11.5, 11.7], "bonds_at_the_saddle": "Rh–C 2.53 Å", "log10_prefactor": 12.9}, {"step": "CHC* → C2* + H*", "rev-vdW-DF2": [0.39, 1.05, 3.4, 5.1, 6.4], "r²SCAN+rVV10": [0.32, 1.05, 3.4, 5.2, 6.4], "optB88-vdW": [0.44, 1.11, 2.7, 4.6, 5.9], "RPBE": [0.48, 1.13, 2.5, 4.5, 5.8], "bonds_at_the_saddle": "C–H 1.56 Å", "log10_prefactor": 14.4}, {"step": "CH2CHCH2* + H* → CH3CHCH2*", "rev-vdW-DF2": [0.47, 0.63, 5.9, 7.1, 7.9], "r²SCAN+rVV10": [0.54, 0.69, 5.3, 6.6, 7.5], "optB88-vdW": [0.43, 0.66, 5.6, 6.8, 7.7], "RPBE": [0.37, 0.6, 6.2, 7.4, 8.2], "bonds_at_the_saddle": "C–H 1.38 Å", "log10_prefactor": 12.6}, {"step": "CH3CHCH2* → CH3CHCH2(g)", "rev-vdW-DF2": [1.68, 1.68, -0.3, 2.7, 4.8], "r²SCAN+rVV10": [1.95, 1.95, -3.2, 0.3, 2.7], "optB88-vdW": [1.64, 1.64, 0.1, 3.0, 5.0], "RPBE": [0.77, 0.77, 9.4, 10.7, 11.6], "log10_prefactor": 17.4}, {"step": "CO* → CO(g)", "times": "2", "rev-vdW-DF2": [2.17, 2.17, -6.7, -2.8, -0.1], "r²SCAN+rVV10": [2.37, 2.37, -8.8, -4.5, -1.6], "optB88-vdW": [2.11, 2.11, -6.1, -2.3, 0.3], "RPBE": [1.76, 1.76, -2.3, 0.9, 3.0], "log10_prefactor": 16.3}, {"step": "Rh* → Rh(s)", "reaction_energy_eV": {"rev-vdW-DF2": -0.4, "r²SCAN+rVV10": -0.39, "optB88-vdW": -0.38, "RPBE": -0.34}}]}, {"dose": "CH3OH", "sum": "1/2 CH3OH(g) + C2* → 1/2 HCHO(g) + CHC*", "steps": [{"step": "CH3OH(g) → CH3OH*", "times": "1/2", "rev-vdW-DF2": [-0.82, 0.0, 5.2, 5.1, 5.1], "r²SCAN+rVV10": [-0.98, 0.0, 5.2, 5.1, 5.1], "optB88-vdW": [-0.85, 0.0, 5.2, 5.1, 5.1], "RPBE": [-0.2, 0.0, 3.8, 3.7, 3.6]}, {"step": "CH3OH* → CH3O* + H*", "times": "1/2", "rev-vdW-DF2": [-0.51, 0.51, 9.2, 9.9, 10.3], "r²SCAN+rVV10": [-0.6, 0.54, 9.0, 9.6, 10.1], "optB88-vdW": [-0.51, 0.58, 8.6, 9.3, 9.8], "RPBE": [-0.41, 0.71, 7.1, 8.1, 8.8], "bonds_at_the_saddle": "O–H 1.38 Å", "log10_prefactor": 14.4}, {"step": "CH3O* → HCHO* + H*", "times": "1/2", "rev-vdW-DF2": [-0.07, 0.63, 7.6, 8.5, 9.1], "r²SCAN+rVV10": [-0.11, 0.61, 7.8, 8.6, 9.2], "optB88-vdW": [0.01, 0.74, 6.4, 7.4, 8.2], "RPBE": [0.0, 0.74, 6.4, 7.5, 8.2], "bonds_at_the_saddle": "C–H 1.45 Å", "log10_prefactor": 14.0}, {"step": "HCHO* → HCHO(g)", "times": "1/2", "rev-vdW-DF2": [1.44, 1.44, 1.8, 4.4, 6.1], "r²SCAN+rVV10": [1.66, 1.66, -0.6, 2.4, 4.4], "optB88-vdW": [1.42, 1.42, 2.0, 4.5, 6.3], "RPBE": [0.83, 0.83, 8.3, 9.7, 10.7], "log10_prefactor": 17.0}, {"step": "C2* + H* → CHC*", "rev-vdW-DF2": [-0.39, 0.66, 6.0, 7.2, 8.1], "r²SCAN+rVV10": [-0.32, 0.73, 5.3, 6.6, 7.6], "optB88-vdW": [-0.44, 0.67, 5.9, 7.2, 8.0], "RPBE": [-0.48, 0.65, 6.1, 7.3, 8.2], "bonds_at_the_saddle": "C–H 1.56 Å", "log10_prefactor": 13.1}]}]}, "competing_reactions": {"fastest_steps_of_each_reactant_and_ligand": {"Rh(CH2CHCH2)(CO)2*": [{"step": "Rh(CH2CHCH2)(CO)2* → Rh(CO)2* + CH2CHCH2*", "values": "as above"}, {"step": "Rh(CH2CHCH2)(CO)2* → Rh(CH2CHCH2)(CO)* + CO*", "rev-vdW-DF2": [-0.39, 0.11, 12.1, 12.2, 12.4], "r²SCAN+rVV10": [-0.43, 0.13, 11.8, 12.1, 12.2], "optB88-vdW": [-0.39, 0.06, 12.5, 12.6, 12.7], "RPBE": [-0.48, 0.05, 12.7, 12.8, 12.9], "log10_prefactor": 13.2}, {"step": "Rh(CH2CHCH2)(CO)2* → Rh(CH2CHCH)(CO)2* + H*", "rev-vdW-DF2": [-0.11, 0.38, 9.6, 10.2, 10.6], "r²SCAN+rVV10": [-0.14, 0.4, 9.4, 10.0, 10.4], "optB88-vdW": [-0.1, 0.41, 9.3, 9.9, 10.4], "RPBE": [-0.05, 0.44, 9.0, 9.7, 10.2], "log10_prefactor": 13.5}, {"step": "Rh(CH2CHCH2)(CO)2* → Rh(CH2CHCH2)(CO)2(g)", "rev-vdW-DF2": [4.3, 4.3, -27.2, -19.3, -13.7], "r²SCAN+rVV10": [4.9, 4.9, -33.7, -24.6, -18.3], "optB88-vdW": [4.17, 4.17, -25.9, -18.2, -12.8], "RPBE": [2.3, 2.3, -5.9, -1.7, 1.2], "log10_prefactor": 18.5}], "CH3OH*": [{"step": "CH3OH* → CH3O* + H*", "values": "as above"}, {"step": "CH3OH* → CH3OH(g)", "rev-vdW-DF2": [0.82, 0.82, 7.8, 9.1, 10.0], "r²SCAN+rVV10": [0.98, 0.98, 6.0, 7.7, 8.8], "optB88-vdW": [0.85, 0.85, 7.4, 8.8, 9.8], "RPBE": [0.2, 0.2, 13.0, 13.1, 13.1], "log10_prefactor": 16.3}, {"step": "CH3OH* → CH2OH* + H*", "rev-vdW-DF2": [-0.35, 0.46, 8.4, 8.9, 9.3], "r²SCAN+rVV10": [-0.45, 0.42, 8.8, 9.3, 9.6], "optB88-vdW": [-0.28, 0.57, 7.1, 7.9, 8.5], "RPBE": [-0.16, 0.68, 6.0, 7.0, 7.7], "bonds_at_the_saddle": "C–H 1.45 Å", "log10_prefactor": 12.9}], "CH2CHCH2*": [{"step": "CH2CHCH2* → CH2CHCH* + H*", "rev-vdW-DF2": [0.26, 0.68, 6.4, 7.4, 8.2], "r²SCAN+rVV10": [0.17, 0.68, 6.4, 7.4, 8.1], "optB88-vdW": [0.36, 0.76, 5.6, 6.7, 7.6], "RPBE": [0.57, 0.85, 4.6, 5.9, 6.9], "bonds_at_the_saddle": "C–H 1.64 Å", "log10_prefactor": 13.4}], "CO*": [{"step": "CO* → C* + O*", "rev-vdW-DF2": [0.45, 1.7, -5.8, -2.8, -0.6], "r²SCAN+rVV10": [0.34, 1.67, -5.5, -2.5, -0.4], "optB88-vdW": [0.59, 1.78, -6.7, -3.5, -1.2], "RPBE": [0.75, 2.07, -9.8, -6.0, -3.4], "bonds_at_the_saddle": "C–O 2.04 Å", "log10_prefactor": 12.2}, {"step": "CO* → CO(g)", "values": "as above"}]}, "the_precursor_alone": {"about": "One dose and purge of the precursor on the clean face at 400 °C, in rev-vdW-DF2's simulation.", "gases_given_off_less_taken_up_per_nm2": {"CO(g)": 16, "H2(g)": 11, "Rh(CH2CHCH2)(CO)2(g)": -8.1, "CH3CHCH2(g)": 2.6, "C2H2(g)": 0.73}, "left_on_each_nm2": {"C2*": 6.6, "C*": 1.5}, "one_of_its_routes": "Rh(CH2CHCH2)(CO)2(g) → Rh(s) + 5/6 CH3CHCH2(g) + 2 CO(g) + 1/4 C2*", "steps": [{"step": "Rh(CH2CHCH2)(CO)2(g) → Rh(CH2CHCH2)(CO)2*", "values": "as above"}, {"step": "Rh(CH2CHCH2)(CO)2* → Rh(CH2CHCH2)(CO)* + CO*", "values": "as above"}, {"step": "Rh(CH2CHCH2)(CO)* → Rh(CH2CHCH2)* + CO*", "rev-vdW-DF2": [-0.05, 0.39, 8.5, 9.2, 9.7], "r²SCAN+rVV10": [-0.01, 0.4, 8.5, 9.2, 9.7], "optB88-vdW": [-0.04, 0.41, 8.3, 9.1, 9.6], "RPBE": [-0.11, 0.48, 7.6, 8.5, 9.1], "bonds_at_the_saddle": "Rh–C 2.44 Å", "log10_prefactor": 12.7}, {"step": "Rh(CH2CHCH2)* → Rh* + CH2CHCH2*", "note": "Its lowest proposed path had no saddle. Any further barrier is the height of a pose on that path over the lowest one.", "rev-vdW-DF2": [-0.13, 0.05, 12.5, 12.7, 12.9], "r²SCAN+rVV10": [-0.11, 0.08, 12.2, 12.5, 12.7], "optB88-vdW": [-0.18, 0.0, 13.0, 13.1, 13.1], "RPBE": [-0.23, 0.0, 13.0, 13.1, 13.1], "log10_prefactor": 13.1}, {"step": "CH2CHCH2* → CH2CHCH* + H*", "times": "1/6", "values": "as above"}, {"step": "CH2CHCH* → CHCHCH* + H*", "times": "1/6", "rev-vdW-DF2": [-0.28, 0.45, 9.7, 10.3, 10.7], "r²SCAN+rVV10": [-0.38, 0.4, 10.2, 10.7, 11.0], "optB88-vdW": [-0.21, 0.57, 8.3, 9.2, 9.7], "RPBE": [-0.09, 0.66, 7.4, 8.4, 9.1], "bonds_at_the_saddle": "C–H 1.45 Å", "log10_prefactor": 14.2}, {"step": "CHCHCH* → CHCHC* + H*", "times": "1/6", "rev-vdW-DF2": [-0.53, 0.21, 12.0, 12.2, 12.4], "r²SCAN+rVV10": [-0.59, 0.19, 12.2, 12.4, 12.5], "optB88-vdW": [-0.47, 0.29, 11.1, 11.5, 11.7], "RPBE": [-0.58, 0.17, 12.5, 12.6, 12.7], "bonds_at_the_saddle": "C–H 1.43 Å", "log10_prefactor": 14.1}, {"step": "CHCHC* → CCHC* + H*", "times": "1/6", "rev-vdW-DF2": [0.36, 0.97, 4.5, 6.1, 7.2], "r²SCAN+rVV10": [0.32, 0.97, 4.5, 6.1, 7.2], "optB88-vdW": [0.46, 1.09, 3.3, 5.1, 6.4], "RPBE": [0.5, 1.13, 2.9, 4.8, 6.1], "bonds_at_the_saddle": "C–H 1.56 Å", "log10_prefactor": 14.7}, {"step": "CCHC* → CHC* + C*", "times": "1/6", "rev-vdW-DF2": [-0.89, 1.06, 2.3, 4.2, 5.6], "r²SCAN+rVV10": [-1.07, 1.0, 3.0, 4.8, 6.0], "optB88-vdW": [-0.8, 1.21, 0.8, 2.9, 4.5], "RPBE": [-0.83, 1.16, 1.3, 3.4, 4.9], "bonds_at_the_saddle": "C–C 1.80 Å", "log10_prefactor": 13.6}, {"step": "CHC* → C2* + H*", "times": "1/6", "values": "as above"}, {"step": "CH2CHCH2* + H* → CH3CHCH2*", "times": "5/6", "values": "as above"}, {"step": "CH3CHCH2* → CH3CHCH2(g)", "times": "5/6", "values": "as above"}, {"step": "CO* → CO(g)", "times": "2", "values": "as above"}, {"step": "2 C* → C2*", "times": "1/12", "rev-vdW-DF2": [0.57, 2.02, -8.1, -4.4, -1.8], "r²SCAN+rVV10": [0.72, 2.25, -10.6, -6.4, -3.5], "optB88-vdW": [0.42, 1.91, -7.0, -3.4, -1.0], "RPBE": [0.5, 1.9, -6.9, -3.4, -0.9], "bonds_at_the_saddle": "C–C 1.93 Å", "log10_prefactor": 13.3}, {"step": "Rh* → Rh(s)", "values": "as above"}]}, "by_thermodynamics": {"about": "Each reactant's most favourable overall reaction by itself or with the film, whatever its rate, among the calculated solids and this network's gases, by rev-vdW-DF2's free energy at 300 °C.", "Rh(CH2CHCH2)(CO)2": {"reaction": "Rh(CH2CHCH2)(CO)2(g) → Rh(s) + 11/4 C(s) + CO2(g) + 5/4 CH4(g)", "electronic energy, and free energy at 200, 300 and 400 °C with each gas at 1 bar, in eV": {"rev-vdW-DF2": [-2.98, -3.39, -3.47, -3.55], "r²SCAN+rVV10": [-3.1, -3.51, -3.59, -3.67], "optB88-vdW": [-2.92, -3.33, -3.41, -3.49], "RPBE": [-2.18, -2.58, -2.67, -2.74]}, "agreement": "The functionals agree on the sign at 300 °C, where they differ by up to 0.92 eV, or 28% of its mean size."}, "CH3OH": {"reaction": "CH3OH(g) → 1/4 CO2(g) + 3/4 CH4(g) + 1/2 H2O(g)", "electronic energy, and free energy at 200, 300 and 400 °C with each gas at 1 bar, in eV": {"rev-vdW-DF2": [-0.68, -0.99, -1.04, -1.09], "r²SCAN+rVV10": [-0.7, -1.01, -1.06, -1.11], "optB88-vdW": [-0.68, -0.99, -1.04, -1.1], "RPBE": [-0.78, -1.09, -1.15, -1.2]}, "agreement": "The functionals agree on the sign at 300 °C, where they differ by up to 0.11 eV, or 10% of its mean size."}}, "decomposition_in_the_gas": {"method": "Single points in Gaussian bases in our DFT code, on PBE0-D3(BJ) structures, for the single steps that a search with the learned potential OrbMol-v2 found likeliest. Saddles have transition-state theory's rates, and bonds that break without one a ceiling, from rejoining at every collision. The rates are for 10 Pa of the vapour in 100 Pa of N2, and are forward ones alone, so less is lost where the products rejoin. Surfaces, chains and routes of several steps aren't counted, and can be far faster. Against 5 measured rates of silanes' and aluminium alkyls' eliminations at high pressure, the rates were off by a mean factor of 18.1 in ωB97M-V, 19.8 in PBE0-D3(BJ) and 86.0 in r²SCAN-D4. As free-energy barriers, in ωB97M-V, 8 differences between them of over 0.2 eV (0.68 on average) were 29% off, and 100% had the right sign. So ωB97M-V missed our pass mark (tenfold, with differences under 50% off and 85% right in sign). No transition metal's rate was checked, nor the slowing at low pressure. These rates aren't in the simulation.", "Rh(CH2CHCH2)(CO)2": {"fastest_at_400_°C": "Rh(CH2CHCH2)(CO)2 → Rh(CH2CHCH2)(CO) + CO", "log10 of a ceiling on the calculated channels' forward rate per second at 200, 300 and 400 °C": {"ωB97M-V": [-1.3, 1.8, 3.7], "PBE0-D3(BJ)": [-3.8, 0.0, 2.5], "r²SCAN-D4": [-5.3, -1.3, 1.5], "ωB97M(2)": [-3.3, 0.4, 2.8], "CCSD(T)": [-2.2, 1.2, 3.3]}}, "CH3OH": {"fastest_at_400_°C": "CH3OH → CH3 + OH", "log10 of a ceiling on the calculated channels' forward rate per second at 200, 300 and 400 °C": {"ωB97M-V": [-27.2, -20.1, -15.0], "PBE0-D3(BJ)": [-26.3, -19.3, -14.4], "r²SCAN-D4": [-24.5, -17.9, -13.2], "ωB97M(2)": [-27.5, -20.3, -15.2], "CCSD(T)": [-26.8, -19.7, -14.8]}}}}, "simulated_growth": {"about": "Simulated every 25 °C. Growth is the metal's atoms a nm² in the last cycle, and counts from 0.15. It's unlimited, as in chemical vapour deposition, if it's over 30 or if a dose of the precursor by itself still deposits over a quarter as much after 200 to 1,900 s of it, on the shared steps, which lack any traps or routes that this cycle's add. That deposit may then still be changing, by tenfold or more. What one reactant deposits otherwise is named at about that share, and etching is a net loss of the metal. Such rates assume an endless supply of gas. Self-limited growth needn't be saturated, since the cycle may clear the residues that stop a reactant by itself. A window is where growth is self-limited, the metal's share of the deposit is within 9 at.% of the film's, the precursor doesn't go on depositing with its residues, and no foreign solid is named. One is named only if it's favoured at the end of every dose (in unlimited growth, of the precursor's), among the elements and the incomplete set of compounds, nearly all binary, that were calculated. The face also has to hold over one atom a nm² of each of its foreign elements, even if only in whole ligands, so a solid may be favoured within a window too. Of several, the one that gains most for each of its atoms is named, though another may be more stable. All four functionals put every checked deposition from a halide, a carbonyl or RuO4 too far uphill, by about half of its enthalpy's mean size, so a lack of growth, or etching, may be false even where they agree.", "doubt": "In the model all sites are alike, and each fragment and top has the best place that was found, so on this face every site can act as the step's edge, and the terraces have no paths of their own. As the precursor lands, a ligand already lets go of much of its hold on the metal, so its binding includes that, and its first barriers aren't those of the whole molecule. Whether a search finds such a form is partly chance, and can make similar precursors' binding differ by over 2 eV. The precursor's carbon has no sink in the model's main runs, so any that stays shuts the face, and limits the growth by assumption. A lack of deposition by the precursor alone, or a window's upper end, is therefore no sign that it's stable. In the other limit, if its carbon can also become graphite with no barrier, which may be too easy, the precursor alone first goes on depositing at 200 °C in rev-vdW-DF2. Only bare C atoms and chains become graphite, so any other fragments can jam the face, and delay that by over 100 K.", "rev-vdW-DF2": {"outcomes": {"50 to 400 °C": "no growth of Rh, with solid C favoured", "425 to 650 °C": "unlimited growth, with solid C favoured"}, "°C": [100, 150, 200, 250, 300, 350, 400], "Rh in a cycle": [0.0066, 0, 0, 0.0087, 0.011, 0.038, 0.14], "Rh from the precursor alone, with no sink for its carbon": [0.0062, 0, 0.0073, 0.011, 0.0099, 0.02, 0.071], "Rh from the precursor alone, if its residues can form solids, and its carbon graphite, with no barrier": [0.0062, 0.011, 4.7, 12, 86, 660, 3700], "still_changing_in_the_last_cycle": "125 °C", "C left in broken ligands by its first dose": [8.6, 8.7, 9.7, 12, 14, 14, 15], "at_400_°C_where_the_cycles_give_no_growth": {"left_on_each_nm2": {"C2*": 6.8, "C*": 1.4}, "most_limiting_step": "C2H2* → C2H2(g), in the dose and purge of Rh(CH2CHCH2)(CO)2. Its barrier on the bare face is 3.15 eV. Made ten times faster both ways, it raises the growth a few cycles later from 0.14 to 18, the most of 15 tried that pile up no residue. Over the last 20 of 200 more cycles the mean growth is 18 with that haste, and 0.14 without."}}, "r²SCAN+rVV10": {"outcomes": {"50 to 400 °C": "no growth of Rh, with solid C favoured", "425 to 650 °C": "unlimited growth, with solid C favoured"}, "°C": [100, 150, 200, 250, 300, 350, 400], "Rh in a cycle": [0, 0.018, 0, 0.0088, 0.009, 0.028, 0.09], "Rh from the precursor alone, with no sink for its carbon": [0, 0.029, 0.027, 0.015, 0.01, 0.0099, 0.024], "Rh from the precursor alone, if its residues can form solids, and its carbon graphite, with no barrier": [0, 0.029, 0.22, 7.3, 53, 630, 4600], "earlier_cycles_that_did_grow_where_the_last_doesn't,_if_ten_or_more": {"175 °C": 10}, "C left in broken ligands by its first dose": [9.6, 8.5, 9.3, 10, 13, 14, 15], "at_400_°C_where_the_cycles_give_no_growth": {"left_on_each_nm2": {"C2*": 6.8, "C*": 1.7}, "most_limiting_step": "C2H2* → C2H2(g), in the dose and purge of Rh(CH2CHCH2)(CO)2. Its barrier on the bare face is 3.50 eV. Made ten times faster both ways, it raises the growth a few cycles later from 0.09 to 3.9, the most of 21 tried that pile up no residue. Over the last 20 of 200 more cycles the mean growth is 3.9 with that haste, and 0.09 without."}}, "optB88-vdW": {"outcomes": {"50 to 250 °C": "no growth of Rh, with solid C favoured", "275 to 650 °C": "unlimited growth, with solid C favoured"}, "°C": [100, 150, 200, 250, 300, 350, 400], "Rh in a cycle": [0.007, 0, 0.013, 0.047, 0.88, 6.0, 24], "Rh from the precursor alone, with no sink for its carbon": [0.005, 0.027, 0.029, 0.038, 0.82, 5.9, 24], "Rh from the precursor alone, if its residues can form solids, and its carbon graphite, with no barrier": [0.005, 0.029, 0.039, 1.6, 22, 95, 550], "still_changing_in_the_last_cycle": "125 and 225 to 250 °C", "earlier_cycles_that_did_grow_where_the_last_doesn't,_if_ten_or_more": {"250 °C": 21}, "C left in broken ligands by its first dose": [5.3, 7.0, 9.3, 12, 13, 14, 14], "at_250_°C_where_the_cycles_give_no_growth": {"left_on_each_nm2": {"C2*": 6.8, "C*": 1.4, "CHC*": 0.062, "CCHC*": 0.06}, "most_limiting_step": "Rh(CH2CHCH2)(CO)2* → Rh(CH2CHCH2)(CO)* + CO*, in the dose and purge of Rh(CH2CHCH2)(CO)2. Its barrier on the bare face is 0.06 eV. Made ten times faster both ways, it raises the growth a few cycles later from 0.046 to 0.12, the most of 15 tried that pile up no residue. Over the last 20 of 200 more cycles the mean growth is 0.065 with that haste, and 0.039 without."}}, "RPBE": {"outcomes": {"50 to 425 °C": "no growth of Rh, with solid C favoured", "450 to 650 °C": "unlimited growth, with solid C favoured"}, "°C": [100, 150, 200, 250, 300, 350, 400], "Rh in a cycle": [0, 0.0087, 0, 0, 0, 0.02, 0.069], "Rh from the precursor alone, with no sink for its carbon": [0, 0.012, 0.011, 0, 0, 0.019, 0.069], "Rh from the precursor alone, if its residues can form solids, and its carbon graphite, with no barrier": [0, 0.035, 2.3, 35, 290, 2600, 14000], "still_changing_in_the_last_cycle": "50 and 150 to 175 °C", "earlier_cycles_that_did_grow_where_the_last_doesn't,_if_ten_or_more": {"75 °C": 15, "100 °C": 12}, "C left in broken ligands by its first dose": [3.9, 6.0, 11, 11, 11, 11, 10], "at_400_°C_where_the_cycles_give_no_growth": {"left_on_each_nm2": {"C*": 5.7, "C2*": 2.4, "Rh*": 0.079}, "most_limiting_step": "C2H2* → C2H2(g), in the dose and purge of Rh(CH2CHCH2)(CO)2. Its barrier on the bare face is 2.25 eV. Made ten times faster both ways, it raises the growth a few cycles later from 0.069 to 6.7, the most of 16 tried that pile up no residue. Over the last 20 of 200 more cycles the mean growth is 6.7 with that haste, and 0.069 without."}}, "rev-vdW-DF2, if every adsorbate crowds every other": {"50 to 250 °C": "no growth of Rh, with solid C favoured", "275 to 650 °C": "unlimited growth, with solid C favoured"}}, "one_simulated_cycle": {"about": "Cycle 43 of rev-vdW-DF2's simulation at 400 °C, on each nm². Only the largest amounts are given.", "doses": [{"dose": "Rh(CH2CHCH2)(CO)2", "gases_given_off_less_taken_up": {"CO(g)": 0.27, "C2H2(g)": 0.17, "H2(g)": 0.15, "Rh(CH2CHCH2)(CO)2(g)": -0.14}, "left_after_its_purge": {"C2*": 6.8, "C*": 1.4}}, {"dose": "CH3OH", "gases_given_off_less_taken_up": {"CH3OH(g)": -0.04, "HCHO(g)": 0.036, "C2H2(g)": 0.023, "H2(g)": 0.021}, "left_after_its_purge": {"C2*": 6.8, "C*": 1.4}}]}, "simulated_window_up_to_400_°C": {"rev-vdW-DF2": "none", "r²SCAN+rVV10": "none", "optB88-vdW": "none", "RPBE": "none", "agreement": "No functional has one.", "rev-vdW-DF2, if every adsorbate crowds every other": "none"}}